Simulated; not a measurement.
{"formula": "Y2MnPd3Si4", "space_group": "P-4m2", "property": "relaxed structure and formation energy", "method": {"name": "r²SCAN", "program": "dft", "known_error": "On magnetic metals in our tests, it missed measured formation enthalpies by 0.08 eV per atom and volumes by 2% on average. Its competing phases and elements may have used one too. Put on one zero, their energies agreed within 0.13 meV per atom in nine of ten, but about one magnetic run in fifty ended in another state."}, "notes": ["A learned potential took the relaxation's first steps, and DFT finished it. No distortion of lower symmetry was looked for, except any that an order of spins or orbitals brings, so the crystal may be unstable against one.", "The hull is built from a list of measured and predicted phases of these elements, in the same method. Most of those were relaxed by a learned potential and then loosely by DFT, which in a few left the potential's cell as it was.", "In our tests the cohesive energies of 22 transition metals missed by 0.4 eV per atom on average, and a compound carries its elements' errors in proportion.", "The states at the Fermi level are averaged over about 0.1 eV.", "A label such as Pd1 counts that element's sites, in the structure's order.", "Our list of phases has no other structure of this formula, so none was compared.", "r²SCAN can give a metal moments that are too large, or that the real one lacks, and can choose the wrong order."], "structure": {"cell": {"a": 4.063, "c": 10.276}, "sites": [["Y", "2g", 0, 0.5, 0.2524], ["Mn", "1a", 0, 0, 0], ["Pd", "1b", 0.5, 0.5, 0], ["Pd", "1c", 0.5, 0.5, 0.5], ["Pd", "1d", 0, 0, 0.5], ["Si", "2g", 0, 0.5, 0.632], ["Si", "2g", 0, 0.5, 0.8597]], "relaxed_in": "r²SCAN", "before_relaxation": {"source": "a calculated one, made by putting other elements into a structure from the Materials Project or the Crystallography Open Database and relaxing it with the learned potential PET-OMat", "space_group": "P-4m2", "cell": {"a": 4.098, "c": 10.128}, "sites": [["Y", "2g", 0, 0.5, 0.2493], ["Mn", "1a", 0, 0, 0], ["Pd", "1b", 0.5, 0.5, 0], ["Pd", "1c", 0.5, 0.5, 0.5], ["Pd", "1d", 0, 0, 0.5], ["Si", "2g", 0, 0.5, 0.6332], ["Si", "2g", 0, 0.5, 0.8648]]}}, "values": {"formation_energy_eV_per_atom": -0.896, "energy_above_hull_meV_per_atom": 0, "cohesive_energy_eV_per_atom": 5.14, "band_gap_eV": 0.0, "states_at_fermi_level_per_eV_per_atom": 0.4, "unenhanced_sommerfeld_coefficient_mJ_per_K2_per_mol_of_atoms": 0.95, "density_g_per_cm3": 6.5, "volume_Å3_per_atom": 16.97, "magnetic_order": "antiferromagnetic", "kind_of_order_is_decided_in_this_method": true, "net_moment_μB_per_formula_unit": 0.0, "dimensions_of_bonding": 3, "is_polar": false, "nearest_neighbours_Å": {"Si–Si": 2.34, "Pd–Si": 2.44, "Mn–Si": 2.49, "Y–Si": 3.1}, "neighbours": {"Y": "8 Si (4 at 3.10 and 4 at 3.11 Å), 6 Pd (4 at 3.26 and 2 at 3.29 Å) and 2 Mn at 3.29 Å", "Mn": "4 Si at 2.49 Å, 4 Pd at 2.87 Å and 4 Y at 3.29 Å", "Pd1": "4 Si at 2.49 Å, 4 Mn at 2.87 Å and 4 Y at 3.29 Å", "Pd2 and Pd3": "4 Si at 2.44 Å, 4 Pd at 2.87 Å and 4 Y at 3.26 Å", "Si1": "1 Si at 2.34 Å, 4 Pd at 2.44 Å and 4 Y at 3.11 Å", "Si2": "1 Si at 2.34 Å, 2 Mn at 2.49 Å, 2 Pd at 2.49 Å and 4 Y at 3.10 Å"}, "lowest_mixture_of_other_formulas": [{"formula": "YPd2Si2", "space_group": "I4/mmm", "share_of_atoms": 0.75, "formation_energy_eV_per_atom": -0.976, "structure_is_from": "the Materials Project"}, {"formula": "YMn2Si2", "space_group": "I4/mmm", "share_of_atoms": 0.25, "formation_energy_eV_per_atom": -0.631, "structure_is_from": "the Materials Project"}], "energy_above_that_mixture_meV_per_atom": -6}, "notes_on_the_results": {"notes": ["The formation energy is relative to hcp Y (ferromagnetic in r²SCAN, unlike the real metal; the moments lower that metal by about 40 meV per Y atom), antiferromagnetic δ-Mn (lower in r²SCAN than its usual form), fcc Pd (ferromagnetic in r²SCAN, unlike the real metal; the moments lower that metal by about 10 meV per Pd atom) and diamond Si.", "The relaxed crystal is itself among the listed phases, one from our own calculations."]}, "run_times": {"relaxation_and_ground_state": ["r²SCAN single point, 3 runs (10 atoms, spin-polarised): from 16 s (64 k-points) to 32 s (392 k-points, light settings) on 4 vCPUs (AMD EPYC), summing to 73 s.", "r²SCAN single point, 10 runs (spin-polarised): from 16 s (20 atoms, 128 k-points, light settings) to 2.7 min (40 atoms, 144 k-points) on 16 vCPUs (AMD EPYC), summing to 8.8 min.", "r²SCAN relaxation, 3 runs (spin-polarised): from 24 s (10 atoms, 256 k-points, 6 steps) to 2.3 min (40 atoms, 60 k-points, 5 steps) on 16 vCPUs (AMD EPYC), summing to 3.2 min.", "r²SCAN single point with band energies (40 atoms, 144 k-points, bands at 77 k-points, spin-polarised): 4.8 min on 16 vCPUs (AMD EPYC).", "Together these used 4.5 vCPU-hours."]}}